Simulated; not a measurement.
{"formula": "Tl2Co(SeO4)2·6H2O", "space_group": "P2_1/c", "property": "relaxed structure and formation energy", "method": {"name": "r²SCAN+U (U = 2.3 eV on Co)", "program": "our DFT code", "known_error": "On oxides and halides with a U in our tests, it missed measured formation enthalpies by 0.03 eV per atom and volumes by 1% on average. Its competing phases and elements may have used any of our builds. Put on one zero, their energies agreed within 0.13 meV per atom in nine of ten, but about one magnetic run in fifty ended in another state."}, "notes": ["A learned potential took the relaxation's first steps, and DFT finished it. No distortion of lower symmetry was looked for, except any that an order of spins or orbitals brings, so the crystal may be unstable against one.", "The values with spin–orbit coupling rest on a further run, with no atom moved and the spins started along c. All the others leave it out. In our tests on six compounds, our DFT code and VASP differed by 0.01 eV per atom on average in the coupling's effect on the formation energy.", "The hull is built from a list of measured and predicted phases of these elements, in the same method. Most of those were relaxed by a learned potential and then loosely by DFT, which in a few left the potential's cell as it was.", "The energies of the metals with a U, and of O₂, F₂ and Cl₂, each have a shift that is fitted to measured formation enthalpies.", "The formation energy leaves out zero-point energy, which matters with so much hydrogen.", "A label such as H1 counts that element's sites, in the structure's order.", "Our list of phases has no other structure of this formula, so none was compared.", "In our tests on oxides, the gap in r²SCAN with a U missed measured ones by 0.5 eV on average, and was about as often too wide as too narrow.", "With spin–orbit coupling a gap in r²SCAN+U is usually too narrow, so it needn't be nearer the real one than the gap without.", "r²SCAN+U can choose the wrong magnetic order, or give one to a crystal that really has none."], "caution": "Some of these results are doubtful; see the notes after them.", "values": {"formation_energy_eV_per_atom": -1.071, "energy_above_hull_meV_per_atom": 0, "band_gap_eV": 3.87, "gap_is_direct": true, "least_direct_gap_eV": 3.87, "density_g_per_cm3": 4.01, "volume_Å3_per_atom": 11.5, "magnetic_order": "ferromagnetic", "kind_of_order_is_decided_in_this_method": false, "net_moment_μB_per_formula_unit": 3.0, "formation_energy_with_spin_orbit_eV_per_atom": -1.058, "band_gap_with_spin_orbit_eV": 3.74, "dimensions_of_bonding": 3, "is_polar": false, "nearest_neighbours_Å": {"H–O": 0.98, "Se–O": 1.64, "Co–O": 2.05, "Tl–O": 2.79}, "neighbours": {"Tl": "8 O at 2.79 to 3.34 Å [2 more O at 3.70 to 3.80 Å]", "Co": "6 O (2 at 2.05, 2 at 2.12 and 2 at 2.13 Å) [CoO₆ octahedron]", "H1, H2, H5 and H6": "1 O at 0.98 to 0.99 Å, facing 1 O at 1.70 to 1.74 Å (O–H···O 172 to 176°)", "H3 and H4": "1 O at 0.98 Å, facing 1 O at 1.80 to 1.81 Å (O–H···O 169°)", "Se": "4 O (1 at 1.64, 2 at 1.65 and 1 at 1.66 Å) [SeO₄ tetrahedron]", "O1 and O6": "1 Se at 1.65 to 1.66 Å and 1 Tl at 2.79 to 2.91 Å (Se–O–Tl 109 to 116°)", "O2 and O3": "2 H at 0.98 to 0.99 Å (106 to 107° apart), 1 Co at 2.12 to 2.13 Å and 1 Tl at 3.10 to 3.18 Å (Co–O–Tl 129 to 137°)", "O4": "1 Se at 1.64 Å and 2 Tl at 3.19 and 3.34 Å", "O5": "2 H at 0.98 Å (106° apart) and 1 Co at 2.05 Å", "O7": "1 Se at 1.65 Å and 2 Tl at 2.94 and 2.96 Å"}, "shortest_distances_of_other_pairs_Å": {"Tl–Se": 3.64}, "lowest_mixture_of_other_formulas": [{"formula": "H2O", "space_group": "Cmc2_1", "share_of_atoms": 0.484, "formation_energy_eV_per_atom": -1.094, "structure_is_from": "the Materials Project"}, {"formula": "CoSeO4·H2O", "space_group": "C2/c", "share_of_atoms": 0.29, "formation_energy_eV_per_atom": -1.07, "structure_is_from": "the Materials Project"}, {"formula": "Tl2SeO4", "space_group": "P2_12_12_1", "share_of_atoms": 0.226, "formation_energy_eV_per_atom": -0.995, "structure_is_from": "the Materials Project"}], "energy_above_that_mixture_meV_per_atom": -7}, "structure": {"cell": {"a": 6.321, "b": 12.502, "c": 9.335, "beta": 104.84}, "sites": [["Tl", "4e", 0.3435, 0.1588, 0.6381], ["Co", "2a", 0, 0, 0], ["H", "4e", -0.0026, 0.1872, 0.8569], ["H", "4e", 0.0708, 0.5969, 0.7639], ["H", "4e", 0.0962, 0.1217, 0.249], ["H", "4e", 0.3169, 0.0831, 0.2158], ["H", "4e", 0.3308, 0.6407, 0.5249], ["H", "4e", 0.3342, 0.5589, 0.398], ["Se", "4e", 0.2689, 0.6328, 0.0888], ["O", "4e", 0.0347, 0.6764, 0.1158], ["O", "4e", 0.026, 0.1125, 0.8348], ["O", "4e", 0.1667, 0.1064, 0.1693], ["O", "4e", 0.2279, 0.5635, 0.9349], ["O", "4e", 0.2933, 0.5669, 0.4921], ["O", "4e", 0.3946, 0.5549, 0.2278], ["O", "4e", 0.4303, 0.7358, 0.083]], "relaxed_in": "r²SCAN+U (U = 2.3 eV on Co)", "before_relaxation": {"source": "a calculated one from the Materials Project", "space_group": "P2_1/c", "cell": {"a": 6.341, "b": 12.686, "c": 9.43, "beta": 104.81}, "sites": [["Tl", "4e", 0.3498, 0.1525, 0.6331], ["Co", "2a", 0, 0, 0], ["H", "4e", 0.0078, 0.1841, 0.8619], ["H", "4e", 0.0641, 0.5964, 0.7628], ["H", "4e", 0.0928, 0.1275, 0.2353], ["H", "4e", 0.3133, 0.0859, 0.1997], ["H", "4e", 0.325, 0.6356, 0.5268], ["H", "4e", 0.3287, 0.5513, 0.4024], ["Se", "4e", 0.2635, 0.6369, 0.0922], ["O", "4e", 0.0262, 0.68, 0.1215], ["O", "4e", 0.034, 0.1099, 0.8363], ["O", "4e", 0.161, 0.1094, 0.155], ["O", "4e", 0.2182, 0.5667, 0.9373], ["O", "4e", 0.2919, 0.5603, 0.4979], ["O", "4e", 0.395, 0.5588, 0.2318], ["O", "4e", 0.4248, 0.7404, 0.0825]]}}, "notes_on_the_results": {"notes": ["The lowest orders that were compared lie within 1 meV per magnetic atom of each other, so in this method the crystal would order only below about 10 K, if at all, unless other pairs of spins couple more strongly.", "Through its 8 O, Tl shares edges with 1 Tl and 2 Se, and corners with 2 Tl, 2 Co and 2 Se. Through its 6 O, Co shares corners with 4 Tl. Through its 4 O, Se shares edges with 2 Tl, and corners with 2 Tl.", "Without a learned potential's first steps, DFT ends in a similar structure, which isn't clearly lower.", "The formation energy is relative to hcp Tl, Co's fitted energy, H₂ molecules, trigonal Se and O₂'s fitted energy.", "The relaxed crystal is itself among the listed phases, one from the Materials Project, and the Materials Project or the COD lists a sample in its space group.", "The magnetic order is undecided, since the lowest states are too close to rank with confidence.", "Occupations of the d shells' natural orbitals, out of 1 for each spin, with U = 2.3 eV on Co: Co, majority 1.00 × 5 and minority 1.00 × 2, 0.11, 0.09, 0.02.", "The electrons with a U may settle in several states, and this is the lowest that a search found in this cell.", "The band gap is direct, at the zone-boundary point k = (0.5, 0, 0). Both edges of the gap belong to the minority spin. Here k is in the reciprocal axes of the conventional cell.", "Its band edges weren't searched for again with spin–orbit coupling, so its gap with that may be too wide."]}, "run_times": {"relaxation_and_ground_state": ["The learned potential PET-OMat, first guess at the structure, which DFT may not use (62 atoms): 17 s on 4 vCPUs (AMD EPYC).", "Our DFT code, r²SCAN+U single point, 28 runs: from 8 s (62 atoms, 12 k-points, light settings) to 39 s (124 atoms, 6 k-points, spin-polarised, light settings) on 16 vCPUs, summing to 11 min.", "Our DFT code, r²SCAN+U search for the lowest filling of the orbitals, 4 runs (62 atoms, 6 k-points, spin-polarised, light settings): 34 s to 6.4 min each on 16 vCPUs, summing to 13 min.", "Our DFT code, r²SCAN+U relaxation, 7 runs (62 atoms, spin-polarised): from 48 s (12 k-points, 6 steps) to 1.9 min (63 k-points, 2 steps) on 16 vCPUs (AMD EPYC), summing to 9.4 min.", "Our DFT code, r²SCAN+U single point with band energies, 3 runs (62 atoms, spin-polarised): from 32 s (12 k-points, bands at 14 k-points) to 1.7 min (63 k-points, bands at 70 k-points) on 16 vCPUs (AMD EPYC), summing to 3.2 min.", "Our DFT code, r²SCAN+U+SOC single point with band energies (62 atoms, 12 k-points, bands at 14 k-points): 84 s on 16 vCPUs (AMD EPYC).", "Together these used 10 vCPU-hours."]}}